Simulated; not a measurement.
{"formula": "La4Zn5Ge6", "space_group": "Cmc2_1", "property": "orbital make-up of the electronic states", "method": {"name": "r²SCAN, with Löwdin's projections of the states", "program": "our DFT code", "known_error": "In our tests on 61 crystals, our DFT code and VASP agreed within 0.05 eV on a centre and 1 point on a share nine times in ten, but another choice of orbitals often changes a share by 10 to 60% of itself, and typically moves a centre by 0.1 eV, or by 0.3 for an early metal's d and 0.7 for a metal's p."}, "notes": ["Our DFT code projects the states on free atoms' orbitals, made orthogonal by Löwdin's method, and our own script averages over energy, so counts and shares are approximate.", "A shell's centre is the mean energy of the middle 80% of its filled states, over all its element's atoms, and its marks are the means around their 10% and 90% points. Its count includes its share of the bonds, so a formally empty shell has one too.", "In our tests against measurement (in arXiv:1505.05245 and arXiv:2007.11150), r²SCAN put the d states of Zn and Cd 1.6 to 3.2 eV too high.", "Energies are from the Fermi level, and states are counted down to −12 eV, or −17 for La 5d, Zn 3d, Ge 4s and Ge 4p. A shell may have gaps between its marks, so its centre is a mean and needn't be a level. Weight in a distant band can pull a mark far out, and the centre too.", "Densities of states are of both spins, and are converged to about 5%, except beside narrow peaks and in dips. Those at the Fermi level are averaged over about 0.1 eV, so beside a steep edge they take in its tail.", "The rest of the states lies in shells that aren't named, such as most elements' outer s, or in no orbital, as between the atoms. Most metals' empty p shells aren't projected on, so their neighbours' counts and shares take in part of that weight.", "The d shell of La is wide enough to take in part of the neighbours' states, so its weight in the filled states and at the Fermi level can be too high.", "The f shell of La is empty in the free atom, so its count is mixed in from other states, and its weight in the filled states and at the Fermi level depends much on the projection."], "values": {"filled_shells": {"La 5d": {"electrons_per_atom": 2.2, "centre_eV": -2.66, "lower_mark_eV": -8.0, "upper_mark_eV": -0.8}, "La 4f": {"electrons_per_atom": 0.2, "centre_eV": -1.67, "lower_mark_eV": -5.3, "upper_mark_eV": -0.5}, "Zn 3d": {"electrons_per_atom": 10.0, "centre_eV": -7.63, "lower_mark_eV": -8.0, "upper_mark_eV": -7.3}, "Ge 4s": {"electrons_per_atom": 1.5, "centre_eV": -8.53, "lower_mark_eV": -9.9, "upper_mark_eV": -4.6}, "Ge 4p": {"electrons_per_atom": 3.3, "centre_eV": -2.42, "lower_mark_eV": -5.5, "upper_mark_eV": -0.9}}, "states_at_the_fermi_level_per_eV_per_atom": 0.096, "mean_states_per_eV_per_atom_in_ranges_from_the_fermi_level": {"−1.5 to 0 eV": 0.41, "−0.3 to 0 eV": 0.086, "0 to 0.3 eV": 0.13, "0 to 1.5 eV": 0.42}, "shares_at_the_fermi_level_percent": {"Ge 4p": 43, "La 5d": 31, "La 4f": 12, "Ge 4s": 2, "Zn 3d": 1, "the rest": 10}, "states_at_the_fermi_level_per_eV_per_atom_of_its_element": {"La 5d": 0.11, "La 4f": 0.042, "Zn 3d": 0.004, "Ge 4s": 0.006, "Ge 4p": 0.1}}, "structure": {"cell": {"a": 4.369, "b": 19.172, "c": 15.992}, "sites": [["La", "4a", 0, 0.0191, 0], ["La", "4a", 0, 0.0312, 0.2591], ["La", "4a", 0, 0.1714, 0.8021], ["La", "4a", 0, 0.1779, 0.4474], ["Zn", "4a", 0, 0.1514, 0.1267], ["Zn", "4a", 0, 0.296, 0.1262], ["Zn", "4a", 0, 0.3465, 0.7695], ["Zn", "4a", 0, 0.3519, 0.4812], ["Zn", "4a", 0, 0.4319, 0.1772], ["Ge", "4a", 0, 0.115, 0.6201], ["Ge", "4a", 0, 0.2164, 0.9915], ["Ge", "4a", 0, 0.2211, 0.2604], ["Ge", "4a", 0, 0.4292, 0.6284], ["Ge", "4a", 0, 0.4329, 0.8977], ["Ge", "4a", 0, 0.4404, 0.3539]], "relaxed_in": "r²SCAN", "starting_structure": "a guess, made by putting other elements into another crystal's structure, and relaxing or resizing it with learned potentials"}, "ground_state": {"method": "r²SCAN", "program": "our DFT code", "energy_above_hull_meV_per_atom": 9, "magnetic_order": "none"}, "notes_on_the_results": {"notes": ["Within 1.5 eV of the Fermi level the density of states, per eV and atom and averaged over about 0.1 eV, is highest (0.77) at the lower end of that range. Within 1.5 eV of the Fermi level it is lowest (0.077) at −0.05 eV."]}, "run_times": {"this_property": ["Our DFT code, r²SCAN single point with density of states (30 atoms, 192 k-points, 1,280-point k-mesh for the density of states): 14 min on 16 vCPUs (AMD EPYC)."]}}